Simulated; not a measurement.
{"formula": "TlAgMn2Br6", "space_group": "C2/c", "property": "orbital make-up of the electronic states", "method": {"name": "r²SCAN+U+rVV10 (U = 1.7 eV on Mn), with Löwdin's projections of the states", "program": "our DFT code", "known_error": "In our tests on eleven compounds of Cr to Ni, VASP's U, which acts on other orbitals than our DFT code's, gave the d states 1 to 9 points more of the valence edge, in one made the lowest empty state another band's, and moved the d states' centre up by up to 0.4 eV and the anion's p down by up to 0.6 in the five where those were compared, while another choice of orbitals often changes a share by 10 to 60% of itself."}, "notes": ["Our DFT code projects the states on free atoms' orbitals, made orthogonal by Löwdin's method, and our own script averages over energy, so counts and shares are approximate.", "A shell's centre is the mean energy of the middle 80% of its filled states, over all its element's atoms, and its marks are the means around their 10% and 90% points. Its count includes its share of the bonds, so a formally empty shell has one too.", "Energies are from the valence-band top, and states are counted down to −12 eV, or −17 for Tl 6s, Tl 6p and Br 4p. A shell may have gaps between its marks, so its centre is a mean and needn't be a level. Weight in a distant band can pull a mark far out, and the centre too.", "The U lowers the filled states of the shell that it acts on and raises the empty ones, so these figures depend on its size.", "The shares of the highest filled and the lowest empty state are means over any states that are degenerate with them. Those within 0.3 eV can differ, since a flatter band nearby can outweigh that state.", "These states are calculated without spin–orbit coupling, which would split Br 4p and Tl 6p.", "The remaining notes are on the crystal's structure and ground state.", "In our tests on five chlorides and bromides, the gap in r²SCAN with a U was up to 1.5 eV too narrow.", "r²SCAN+U+rVV10 can choose the wrong magnetic order, or give one to a crystal that really has none."], "caution": "Some of these results are doubtful; see the notes after them.", "values": {"filled_shells": {"Tl 6s": {"electrons_per_atom": 2.0, "centre_eV": -3.45, "lower_mark_eV": -4.9, "upper_mark_eV": -0.3}, "Tl 6p": {"electrons_per_atom": 0.9, "centre_eV": null, "lower_mark_eV": null, "upper_mark_eV": -1.3}, "Ag 4d": {"electrons_per_atom": 9.9, "centre_eV": -2.16, "lower_mark_eV": -3.4, "upper_mark_eV": -0.7}, "Mn 3d": {"electrons_per_atom": 5.2, "centre_eV": -3.54, "lower_mark_eV": -4.4, "upper_mark_eV": -1.4}, "Br 4p": {"electrons_per_atom": 5.5, "centre_eV": -2.25, "lower_mark_eV": -4.2, "upper_mark_eV": -0.7}}, "shares_within_0.3_eV_of_the_valence_band_top_percent": {"Br 4p": 68, "Tl 6s": 16, "Ag 4d": 10, "Mn 3d": 4, "the rest": 1}, "shares_within_0.3_eV_of_the_conduction_band_bottom_percent": {"Mn 3d": 33, "Tl 6p": 10, "Br 4p": 7, "Tl 6s": 1, "the rest": 50}, "shares_of_the_highest_filled_state_percent": {"Br 4p": 71, "Tl 6s": 21, "Ag 4d": 5, "Mn 3d": 3, "the rest": 1}, "shares_of_the_lowest_empty_state_percent": {"Br 4p": 9, "Mn 3d": 8, "Tl 6s": 2, "the rest": 80}}, "structure": {"cell": {"a": 14.453, "b": 12.238, "c": 7.691, "beta": 111.07}, "sites": [["Tl", "4e", 0, 0.1536, 0.25], ["Ag", "4e", 0, 0.7937, 0.25], ["Mn", "8f", 0.1889, 0.4372, 0.229], ["Br", "8f", 0.1259, 0.0543, 0.6579], ["Br", "8f", 0.1427, 0.2603, 0.058], ["Br", "8f", 0.122, 0.4097, 0.4931]], "relaxed_in": "r²SCAN+U+rVV10 (U = 1.7 eV on Mn)", "starting_structure": "a calculated one from the Alexandria database"}, "ground_state": {"method": "r²SCAN+U+rVV10", "program": "our DFT code", "energy_above_hull_meV_per_atom": 104, "magnetic_order": "antiferromagnetic"}, "notes_on_the_results": {"notes": ["Part of Tl 6p lies far down, among the s bands, which pull its lower mark down to −14.5 eV, and can pull its centre too, which comes out at −4.81 eV, so neither is given as a value.", "The rest of the states lies in shells that aren't named, such as most elements' outer s, or in no orbital, as between the atoms. At the conduction-band bottom it is so large that the named shells are a poor description. Most metals' empty p shells aren't projected on, so their neighbours' counts and shares take in part of that weight.", "The remaining notes are on the crystal's structure and ground state.", "The crystal's relaxation moved far from the starting structure."]}, "run_times": {"this_property": ["Our DFT code, r²SCAN+U+rVV10 single point with density of states (20 atoms, 36 k-points, 288-point k-mesh for the density of states, spin-polarised): 16 min on 16 vCPUs (Intel Xeon)."]}}